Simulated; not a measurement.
{"formula": "Ag7NbS6", "space_group": "Pc", "property": "surface energy and band edges", "of": {"face": "(1 0 -1)", "terminations": ["Ag, with Ag at 0.42 Å, S (out of AgS2) at 0.53 Å, half a plane of Ag at 1.12 Å and S at 2.28 Å beneath it as cut", "half a plane of Ag, with AgS (out of AgS2) at 0.51 Å, 2 S at 2.14 Å, Ag2NbS at 2.44 Å, S at 2.57 Å, 2 Ag at 3.76 Å and AgS2 at 4.32 Å beneath it as cut"]}, "method": {"name": "r²SCAN on a slab", "program": "dft"}, "notes": ["The cut isn't flat, but goes round some atoms.", "The slab's two sides differ, so its energy and stress are their means, and any pair of numbers is in the order of the terminations.", "The slab is bare and stoichiometric. A learned potential (PET-OMat) chose its cut.", "The remaining notes are on the crystal's structure and ground state.", "r²SCAN puts Cu's and Ag's filled d levels too high, so such a compound's gap is typically 0.6 to 1.1 eV too narrow, and can close."], "caution": "Some of these results are doubtful; see the notes after them.", "values": {"mean_surface_energy_J_per_m2": null, "ionisation_energy_eV": null, "electron_affinity_eV": null}, "structure": {"cell": {"a": 7.598, "b": 7.315, "c": 13.208, "beta": 125.82}, "sites": [["Ag", "2a", 0, 0.0079, 0], ["Ag", "2a", 0.1468, 0.417, 0.7854], ["Ag", "2a", 0.3162, 0.4511, 0.6336], ["Ag", "2a", 0.4024, 0.16, 0.2181], ["Ag", "2a", 0.416, 0.0613, 0.9904], ["Ag", "2a", 0.6742, 0.1464, 0.7293], ["Ag", "2a", 0.7911, 0.3722, 0.9389], ["Nb", "2a", 0.6815, 0.2569, 0.5015], ["S", "2a", 0.1736, 0.2915, -0.0099], ["S", "2a", 0.3077, 0.2479, 0.3751], ["S", "2a", 0.4223, 0.2085, 0.782], ["S", "2a", 0.808, 0.2722, 0.3776], ["S", "2a", 0.765, 0.4846, 0.118], ["S", "2a", 0.8312, 0.0017, 0.6318]], "relaxed_in": "r²SCAN", "starting_structure": "a calculated one from the Materials Project", "slab": {"atoms": 84, "thickness_A": 22.8, "surface_cell": {"a": 7.32, "b": 10.71, "gamma": 90.0}}}, "ground_state": {"method": "r²SCAN", "program": "dft", "energy_above_hull_meV_per_atom": 29, "magnetic_order": "none"}, "notes_on_the_results": {"notes": ["As cut, the slab has an electric field inside, from a polar cut or from charge that passes between its sides, and it wasn't relaxed. Another termination of this face needn't have one. Such a field tilts a slab's levels, and makes its energy depend on its thickness. So its figures are unreliable, and none is given as a value.", "The cut breaks 7.7 Ag–S (2.45 to 2.75 Å) bonds per nm², besides 3.8 Ag–Ag (2.93 to 3.15 Å), 1.3 Ag–Nb (3.15 Å) and 1.3 Ag–S (3.33 Å) contacts, for the two new faces together.", "The remaining notes are on the crystal's structure and ground state.", "The crystal's relaxation moved far from the starting structure."], "on_the_method": {"known_error": "None applies, since it gives no value."}}, "run_times": {"this_property": ["The learned potential PET-OMat, first guess at the structure, which DFT may not use (28 atoms): 11 s on 4 vCPUs (AMD EPYC).", "The learned potential PET-OMat, screening and relaxations of candidate slabs, 5 runs (at most 128 atoms): from 3.4 min (1 face) to 19 min (14 faces) on 16 vCPUs, summing to 38 min.", "r²SCAN relaxation in a fixed cell (56 atoms, 6 k-points, cell with vacuum, 6 steps): 61 s on 16 vCPUs (AMD EPYC).", "r²SCAN single point, 15 runs: from 20 s (56 atoms, 6 k-points, cell with vacuum) to 7.1 min (84 atoms, 48 k-points, cell with vacuum) on 16 vCPUs (AMD EPYC), summing to 35 min.", "r²SCAN single point, 5 runs (28 atoms): from 32 s to 44 s (both of those: 24 k-points) on 4 vCPUs (AMD EPYC), summing to 3.3 min.", "r²SCAN single point with band energies, 2 runs (28 atoms, bands at 1 k-point): 27 s (18 k-points) and 31 s (24 k-points) on 4 vCPUs (AMD EPYC).", "HSE06 single point with band energies (28 atoms, 24 k-points, bands at 1 k-point): 66 s on 32 vCPUs (AMD EPYC).", "Together these used 21 vCPU-hours.", "These runs were for 7 cuts of its faces together."]}}